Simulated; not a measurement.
{"formula": "Ga7Te10", "space_group": "R32", "property": "band gap", "method": {"name": "HSE06, without phonons or spin–orbit coupling, but for the values that name the coupling", "program": "dft", "known_error": "In our tests on 150 semiconductors to which it gave 1 to 4 eV, HSE06 missed the measured gap by 0.3 eV on average, and was up to about 1 eV too narrow in ionic ones."}, "notes": ["HSE06's band edges were sought on its k-mesh, at points where the ground state's bands lie at or near their edges, and where its own levels pointed to a narrower gap. So a place that symmetry doesn't fix is usually taken from those bands, and is only rough.", "The change that spin–orbit coupling makes to the gap is from HSE06 made self-consistent with it.", "In our tests on 16 gaps under 4 eV, HSE06 with the coupling was 0.2 eV narrower than measured on average, and it can be 1 eV narrower in an ionic crystal.", "Coordinates of k are in the reciprocal axes of the conventional cell."], "values": {"band_gap_eV": 1.59, "gap_type": "indirect, but nearly direct", "valence_top_at": "near k = (0.33, 0, 0)", "conduction_bottom_at": "zone-boundary point k = (0.5, 0, 0.5)", "least_direct_gap_eV": 1.61, "least_direct_gap_at": "zone-boundary point k = (0.5, 0, 0.5)", "band_gap_with_spin_orbit_eV": 1.45, "gap_type_with_spin_orbit": "indirect", "least_direct_gap_with_spin_orbit_eV": 1.55}, "structure": {"cell": {"a": 14.389, "c": 17.886}, "sites": [["Ga", "6c", 0, 0, 0.069], ["Ga", "18f", 0.0042, 0.4166, 0.7488], ["Ga", "18f", 0.0787, 0.1929, 0.2691], ["Te", "6c", 0, 0, 0.332], ["Te", "9d", 0.5872, 0, 0], ["Te", "9e", 0.1717, 0, 0.5], ["Te", "18f", 0.0316, 0.4665, 0.3954], ["Te", "18f", 0.0532, 0.8621, 0.1279]], "relaxed_in": "r²SCAN+rVV10", "starting_structure": "a measured one from the Crystallography Open Database"}, "ground_state": {"method": "r²SCAN+rVV10", "program": "dft", "energy_above_hull_meV_per_atom": 0, "band_gap_eV": 1.15, "band_gap_with_spin_orbit_eV": 1.06, "magnetic_order": "none"}, "notes_on_the_results": {"notes": ["At their nearest, the two edges' k-points lie 0.19 Å⁻¹ apart."]}, "run_times": {"this_property": ["HSE06 single point with band energies, 2 runs (34 atoms, bands at 2 k-points): 55 s (4 k-points) and 2.7 min (2×2×2 k-mesh) on 32 vCPUs (AMD EPYC).", "HSE06+SOC single point with band energies (34 atoms, 4 k-points, bands at 2 k-points): 18 min on 32 vCPUs (Intel Xeon).", "Together these used 11 vCPU-hours."]}}